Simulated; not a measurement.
{"formula": "K2CuF5", "space_group": "P4/mmm", "property": "electric field gradients and quadrupole couplings", "method": {"name": "r²SCAN", "program": "dft", "known_error": "In our tests on 74 crystals, none a known magnet or with a U, 83 quadrupole couplings lay typically 10% from the measured ones, but small ones can be far off, and in four salts with nearly degenerate d orbitals Fe's Mössbauer splittings were mostly 1.6 to 3 times too large."}, "notes": ["The gradients are for atoms at rest. Vzz is the tensor's principal value of largest size. A coupling is the size of eQVzz/h, for the isotope's tabulated quadrupole moment Q (Stone, IAEA, INDC(NDS)-0833, 2021). A site's number counts its element's sites in the structure's order.", "The gradients are those of the magnetic state, whose order, uneven filling of the orbitals or slight distortion can give a site a gradient or an asymmetry that the structure's symmetry forbids. Where it makes a site's atoms differ, the largest is given. An NQR line leaves out the hyperfine field of that order, which would split it.", "The remaining notes are on the crystal's structure and ground state.", "r²SCAN can choose the wrong magnetic order, or give one to a crystal that really has none."], "caution": "The crystal's structure or ground state is in some doubt; see the notes after the results.", "structure": {"cell": {"a": 5.881, "c": 3.777}, "sites": [["K", "2e", 0, 0.5, 0.5], ["Cu", "1a", 0, 0, 0], ["F", "1b", 0, 0, 0.5], ["F", "4j", 0.2253, 0.2253, 0]], "relaxed_in": "r²SCAN", "starting_structure": "a calculated one from the Alexandria database"}, "values": {"sites": {"K": {"Vzz_1e21_V_per_m2": 1.37, "asymmetry": 0.59, "isotope": "39K", "quadrupole_coupling_size_MHz": 2.0, "highest_NQR_line_MHz": 1.06}, "Cu": {"Vzz_1e21_V_per_m2": 8.05, "asymmetry": 0.0, "Vzz_axis": "along c (towards a neighbouring F)", "isotope": "63Cu", "quadrupole_coupling_size_MHz": 42.8, "highest_NQR_line_MHz": 21.4}, "F1": {"Vzz_1e21_V_per_m2": 20.2, "asymmetry": 0.0}, "F2": {"Vzz_1e21_V_per_m2": 13.1, "asymmetry": 0.06}}}, "ground_state": {"method": "r²SCAN", "program": "dft", "energy_above_hull_meV_per_atom": 16, "magnetic_order": "antiferromagnetic"}, "notes_on_the_results": {"notes": ["By Löwdin's projections, Cu's d orbitals hold 8.80 electrons, and dxy + dx²−y² − (dxz + dyz)/2 − dz² is +0.07, with z along the axis of Vzz. These counts move charge from anions to cations, so they compare only between sites with like neighbours, and to about 0.03 electron. A positive imbalance makes Vzz more positive, but uneven p orbitals, which aren't counted, often outweigh it.", "The remaining notes are on the crystal's structure and ground state.", "The crystal lies 16 meV per atom above another structure of this formula, one from our own calculations in space group Pnma.", "Without a U, the gap in r²SCAN of a compound with moments on an open d shell can be several times too narrow."]}, "run_times": {"this_property": ["r²SCAN single point with electric field gradients (16 atoms, 192 k-points, spin-polarised): 13 s on 16 vCPUs (Intel Xeon).", "r²SCAN single point (16 atoms, 192 k-points, spin-polarised): 24 s on 16 vCPUs (Intel Xeon).", "Together these used 9.9 vCPU-minutes."]}}